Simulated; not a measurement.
{"step": "CHNC* → HCN* + C*", "face": "Mo(111)", "about": "Part of a network of reactions for the thermal atomic layer deposition of Mo on itself. The slab was cut from the crystal at rev-vdW-DF2's lattice (a = 3.149 Å), and is 9.7 Å thick, with its lowest 50% of atoms held. In rev-vdW-DF2 its surface energy is 8% above that of the lowest face that was tried, (110). In rev-vdW-DF2's tests of this slab with Cl, CO and an adatom, a finer k-mesh than the energies' moved an energy of adsorption by up to 0.03 eV (1.5%), a wider cell (where the site was the same) by 0.010 eV (0.6%), and more held layers by 0.06 eV (3.7%), where the percentages are of those energies' mean size.", "method": "Plane-wave PAW DFT in our DFT code. rev-vdW-DF2 made the structures and vibrations, from starts that learned potentials proposed, and r²SCAN+rVV10, optB88-vdW and RPBE are single points on those structures. optB88-vdW is close kin to rev-vdW-DF2, so their agreement shows little, and RPBE has no dispersion, so it binds large fragments too weakly. A star marks what is adsorbed. Each fragment is alone in its cell on a clean face, where a film that grows is crowded and rough. Energies are electronic, with no zero-point energy unless they say so. The slab is Mo84, with its lowest 42 atoms held, in a cell of 1.20 nm² by 25 Å, with a dipole correction. Its k-mesh is 2×2 shifted for structures and 3×3 shifted for energies, which are extrapolated from a Gaussian smearing of 0.2 eV. Each energy had a search for lower electronic states. rev-vdW-DF2's also tested for a magnet, and the other methods have spin only where it found one. Wavenumbers are with the slab held still, so by the reduced mass the stretch of a bond to one of its atoms is too low, by up to about half where that atom is much the lighter. Reactants and products are each at their lowest found, and apart, from runs that aren't among those timed here. Atoms count as bonded within 1.22 times the sum of their covalent radii plus 0.1 Å, and hollows of different stacking aren't told apart.", "search": "The learned potential PET-MAD began 18 scans and 40 guesses with the bonds half made, and refined the lowest, which it also tried at 24 other places. Another learned potential climbed from 32 copies of the lowest tops. DFT tried 2 of the lowest paths, and a lower one may exist. Moves between sites and conformers are taken to be faster than the step. One calculator jumped between all these structures, which is the likely cause of any warning on its trajectory's energy.", "known_errors": ["Against 15 barriers of small molecules on Ru, Rh, Ir and NiAl, derived from measurements (three are those of functionals that match molecular beams, one of them RPBE), the mean absolute error was 0.41 eV (46% of the mean size) in rev-vdW-DF2, 0.50 (55%) in r²SCAN+rVV10, 0.35 (39%) in optB88-vdW and 0.16 (18%) in RPBE. On average rev-vdW-DF2 put the 7 from the gas 0.56 eV (77%) too low, the 5 splittings on the surface 0.29 eV (31%) too low and the 3 recombinations 0.28 eV (22%) too high. In rev-vdW-DF2, 29 differences between them of over 0.2 eV (0.87 on average) were 58% off, and 86% had the right sign. So rev-vdW-DF2 missed our pass mark (0.2 eV and 25%, with differences under 50% off and 85% right in sign). RPBE met it. Trends between faces are barely tested. No measured case had a halogen, a precursor or a large ligand, or was on Mo or a silicide.", "A random 162 steps were searched again on PET-MAD alone, about three times as hard and from another seed. In rev-vdW-DF2 its top was over 0.1 eV lower (about 14% of a typical barrier) in 24, and that much higher in 11. Only 10 of the lower ones were converged saddles that lead to the products, and those were at most 0.5 eV lower.", "As a test of the program alone, VASP made r²SCAN+rVV10 single points on the same structures for 1099 steps of smaller fragments without spin. Its barriers differed from our DFT code's by a mean 0.004 eV (0.6% of their mean size), and by at most 0.03."], "outcome": "The top is a saddle that was converged on DFT's forces, with a negative curvature along its mode. DFT relaxations from its two sides gave the structures before and after it. Those could stop at 0.05 eV/Å, so either may be a shelf and no true minimum.", "top_above_the_reactants_eV": {"rev-vdW-DF2": 1.0, "r²SCAN+rVV10": 1.05, "optB88-vdW": 0.99, "RPBE": 1.06, "range": "0.07 eV, 7% of their mean size (0.06 eV without RPBE)"}, "reaction_energy_eV": {"rev-vdW-DF2": -0.63, "r²SCAN+rVV10": -0.72, "optB88-vdW": -0.55, "RPBE": -0.36, "range": "0.36 eV, 64% of their mean size (0.17 eV without RPBE)", "signs": "agree"}, "rates": {"about": "By transition-state theory, at kT/h over the highest in free energy of the top and the two sides, with no tunnelling, diffusion or count of equivalent paths. Where two fragments meet, a constant is per site, and is to be multiplied by both coverages. The adsorbate's atoms vibrate harmonically on a rigid slab, with imaginary modes and those under 50 cm⁻¹ raised to that, which understates the entropy of what is loosely bound.", "°C": [200, 300, 400], "forward": {"rev-vdW-DF2_zero_point_change_to_the_top_eV": -0.06, "rev-vdW-DF2_prefactor_over_the_top_at_300_°C_per_s": "7.4e+12", "log10_rate_constant_per_s": {"rev-vdW-DF2": [2.9, 4.6, 5.9], "r²SCAN+rVV10": [2.3, 4.2, 5.5], "optB88-vdW": [3.0, 4.8, 6.0], "RPBE": [2.2, 4.1, 5.4], "range": [0.8, 0.7, 0.6], "range_without_RPBE": [0.7, 0.6, 0.5]}}, "backward": {"rev-vdW-DF2_zero_point_change_to_the_top_eV": 0.0, "rev-vdW-DF2_prefactor_over_the_top_at_300_°C_per_s": "8.9e+12", "log10_rate_constant_per_s": {"rev-vdW-DF2": [-4.5, -1.4, 0.8], "r²SCAN+rVV10": [-6.0, -2.7, -0.3], "optB88-vdW": [-3.5, -0.6, 1.4], "RPBE": [-2.3, 0.4, 2.3], "range": [3.7, 3.1, 2.6], "range_without_RPBE": [2.5, 2.1, 1.7]}}}, "in_rev-vdW-DF2": {"apart": {"CHNC*": "C to 4 Mo; N to 1 Mo; C to 3 Mo", "HCN*": "C to 4 Mo; N to 4 Mo", "C*": "C to 4 Mo"}, "along_the_path": {"before": {"eV_against_the_top_on_the_structures_mesh": -1.0, "parting_C1–N2_Å": 1.36, "bonded": "C to 4 Mo; N to 1 Mo; C to 3 Mo"}, "top": {"eV_against_the_top_on_the_structures_mesh": 0.0, "parting_C1–N2_Å": 1.86, "bonded": "C to 4 Mo; N to 2 Mo; C to 2 Mo"}, "after": {"eV_against_the_top_on_the_structures_mesh": -1.13, "parting_C1–N2_Å": 2.79, "bonded": "C to 4 Mo; N to 2 Mo; C to 2 Mo"}}, "at_the_top": {"bonds_to_the_slab_Å": {"C1–Mo(s)": [2.11, 2.13, 2.15, 2.25], "N2–Mo(s)": [1.98, 2.32], "C3–Mo(s)": [2.14, 2.29]}, "own_bonds_Å": {"C1–N2": 1.86, "N2–C3": 1.34, "C3–H4": 1.11}, "bader_charge_e": -1.9, "bader_charges_e": {"C1": -0.9, "N2": -1.07, "C3": 0.02, "H4": 0.05}, "work_function_eV": {"clean": 4.27, "with_it": 4.29}, "d_band_centre_of_the_bonded_atoms_when_clean_eV": -0.16, "largest_move_of_a_slab_atom_Å": 0.19, "wavenumbers_cm-1": "473i 258 280 344 420 432 461 532 595 1065 1195 2909", "structure_Å": "C1 0.00 0.00 0.40; N2 -1.69 0.13 1.15; C3 -2.36 -1.01 1.38; H4 -2.98 -0.99 2.30; Mo(s) -0.62 -0.67 -1.55; Mo(s) 1.16 1.40 -0.72; Mo(s) -1.33 1.79 0.12; Mo(s) 1.75 -1.12 0.07; Mo(s) -3.17 -0.20 -0.60; Mo(s) -2.25 -2.69 0.07"}}, "run_times": ["a search for a fragment's poses with the learned potential PET-MAD (88 atoms): 253 s on 16 vCPUs (AMD EPYC).", "a search for a step's saddles with the learned potential PET-MAD (88 atoms): 800 s on 16 vCPUs (AMD EPYC).", "rev-vdW-DF2 search for a saddle and its ends in our DFT code, with the learned potential PET-MAD choosing the steps (88 atoms): 772 s on 16 vCPUs (AMD EPYC).", "rev-vdW-DF2 relaxation of a slab in our DFT code (84 atoms): 71 s on 16 vCPUs (Intel Xeon).", "rev-vdW-DF2 single point on a slab in our DFT code, with a search for lower electronic states, 3 runs (84 to 88 atoms): 55 to 929 s each on 16 vCPUs (AMD EPYC, Intel Xeon).", "r²SCAN+rVV10 single point on a slab in our DFT code, with a search for lower electronic states, 2 runs (84 to 88 atoms): 183 to 472 s each on 16 vCPUs (AMD EPYC, Intel Xeon).", "optB88-vdW single point on a slab in our DFT code, with a search for lower electronic states, 2 runs (84 to 88 atoms): 81 to 88 s each on 16 vCPUs (AMD EPYC, Intel Xeon).", "RPBE single point on a slab in our DFT code, with a search for lower electronic states, 2 runs (84 to 88 atoms): 74 to 168 s each on 16 vCPUs (Intel Xeon).", "searches for saddles and their ends with a learned potential, and not DFT (88 atoms): 15 s on one shared H100.", "rev-vdW-DF2 force constants of an adsorbate by finite differences in our DFT code (88 atoms): 641 s on 16 vCPUs (Intel Xeon)."]}